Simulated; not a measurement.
{"formula": "Ca2N2S", "space_group": "C2/c", "property": "refractive index and optical absorption", "method": {"name": "r²SCAN by independent particles, moved to HSE06's gap, without excitons, local fields, phonons or spin–orbit coupling", "program": "dft", "known_error": "We have no test on magnets, and in our tests on 54 other crystals with direct gaps over 1.2 eV, it missed the refractive index measured below the gap by 3% on average."}, "notes": ["The onsets share the error of HSE06's gap. We have no test on such magnets, and in our tests on 44 magnetic insulators of 3d metals HSE06 missed the measured gap by 0.7 eV on average.", "The remaining notes are on the crystal's structure and ground state.", "r²SCAN can choose the wrong magnetic order, or give one to a crystal that really has none."], "caution": "Some of these results are doubtful; see the notes after them.", "values": {"refractive_index_at_long_wavelengths": 2.4, "electronic_permittivity": 5.8, "refractive_index_at_589_nm": 3.08, "refractive_index_at_589_nm_by_polarisation": {"at 45° from c": 2.34, "at 32° from a": 2.52, "at 3° from b": 4.36}, "birefringence_at_long_wavelengths": 0.612, "birefringence_at_589_nm": 2.017, "abbe_number": null, "onset_of_direct_absorption_at_1_per_μm_eV": 1.82, "onset_above_band_gap_eV": 0.11, "onset_of_direct_absorption_at_10_per_μm_eV": 2.05, "direct_absorption_at_589_nm_per_μm": 13, "efficiency_of_an_ideal_solar_cell_0.5_μm_thick_by_direct_absorption_percent": 24.4}, "structure": {"cell": {"a": 13.228, "b": 3.955, "c": 6.819, "beta": 103.33}, "sites": [["Ca", "8f", 0.1297, 0.2848, 0.1379], ["N", "8f", 0.2276, 0.1404, 0.5407], ["S", "4e", 0, 0.7678, 0.25]], "relaxed_in": "r²SCAN", "starting_structure": "a calculated one from the Alexandria database"}, "ground_state": {"method": "r²SCAN", "program": "dft", "energy_above_hull_meV_per_atom": 39, "magnetic_order": "antiferromagnetic"}, "notes_on_the_results": {"notes": ["Every transition is moved up by 0.92 eV, which makes the least direct gap 1.82 eV, as in HSE06. The band gap in HSE06 is 1.71 eV, and without phonons nothing is absorbed between the two.", "The transition across r²SCAN's least direct gap is weak: its Kane energy 2|p|²/m is 0.14 eV, as a mean over polarisations. No transition at that point up to 3.0 eV higher has a mean Kane energy of 1 eV.", "Some polarisation reaches 1 per μm at 1.82 eV, and at 1.90 eV all of them do, a spread of 0.08 eV. The first polarisation lies at 11° from c and the last at 21° from a, 90° apart.", "Up to 9 eV, the mean ε₂, smoothed by 0.1 eV, has peaks of 9.0 at 2.5 eV, 4.9 at 4.8 eV and 5.0 at 7.8 eV.", "Light of 589 nm lies above the direct gap, so the index there is the real part of a complex one, which we haven't tested and which can change fast with the wavelength. The mean index doesn't rise from 656 nm to 486, where it is 3.08 and 2.82, so it has no Abbe number.", "The mean indices, the absorption, its onsets and the efficiency are from n and k averaged over the three principal polarisations, whose permittivities are the eigenvalues of the complex tensor. The electronic permittivity is the mean of those eigenvalues in the static limit, and so needn't be the mean index squared. At 589 nm the three polarisations have indices of 2.42, 2.46 and 4.36, and coefficients 4πk/λ of 2.8, 7.7 and 28 per μm. The principal polarisations aren't all linear here, so their indices differ from those of linear ones, which give the birefringence. The onsets that are given for single polarisations are for linear ones, which needn't be these. Where the polarisations differ much, a real film or powder can be far from their mean, depending on its grains' size and orientation.", "Sunlight (AM1.5G) offers 22.3 mA/cm² above the band gap of 1.71 eV, of which a film 500 nm thick on a mirror, with no reflection at its front, absorbs 18.9 by direct transitions. With only the radiative loss of a perfect absorber with that gap, a film's efficiency would be 24.4%. That is as uncertain as the absorption near the edge.", "The shift exceeds the gap that it corrects, so the strength of the absorption near the edge is uncertain. Where that absorption is strong, the index is uncertain too, even at long wavelengths. In a magnet one shift for all transitions is crude, and those within an ion's own shell, which colour many such crystals, are missing. Its magnetic order, with its orbitals, has less symmetry than the given structure, and so adds to any difference between polarisations. Domains, or warmth, would average that part out. Local fields, which are strong in a molecule or a molecular ion, would lower the index most along its bonds, and can halve the birefringence.", "The remaining notes are on the crystal's structure and ground state.", "In its magnetic order, a distortion shifts atoms by up to 0.03 Å, which is averaged out in the structure that is given.", "Where a spin is spread over several atoms, as here, the gap in r²SCAN was typically about half of HSE06's in our tests."]}, "run_times": {"this_property": ["HSE06 single point with band energies (20 atoms, 18 k-points, bands at 9 k-points, spin-polarised): 53 s on 16 vCPUs (AMD EPYC).", "r²SCAN single point with independent-particle optics (20 atoms, 144 k-points, 182 bands, k·p interpolation between the k-points, spin-polarised): 2.4 min on 16 vCPUs (AMD EPYC).", "r²SCAN single point with independent-particle optics (20 atoms, 144 k-points, 1 k-point for the optics, 68 empty bands, spin-polarised): 72 s on 16 vCPUs (AMD EPYC).", "Together these used 72 vCPU-minutes."]}}